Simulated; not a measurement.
{"formula": "Cs2PuAs2O6", "space_group": "C2/m", "property": "refractive index and optical absorption", "method": {"name": "r²SCAN+rVV10 by independent particles, moved to HSE06's gap, without excitons, local fields, phonons or spin–orbit coupling", "program": "dft", "known_error": "We have no test on magnets, and in our tests on 54 other crystals with direct gaps over 1.2 eV, it missed the refractive index measured below the gap by 3% on average."}, "notes": ["Spin–orbit coupling, which is left out, splits a partly filled f shell, and may change the gap and this spectrum markedly.", "The onsets share the error of HSE06's gap. We have no test on such magnets, and in our tests on four magnetic dioxides of actinides HSE06 missed the measured gap by 0.3 eV on average.", "The remaining notes are on the crystal's structure and ground state.", "A partly filled 5f shell has several states in r²SCAN, and a calculation can end in one that is up to 0.1 eV per atom above the lowest, with another gap and another ranking of the magnetic orders.", "r²SCAN puts the filled 5f levels of plutonium too high and the empty ones too low, so the real gap may be much wider than r²SCAN's, as it was by 1.5 to 2 eV in our tests of three dioxides.", "With spin–orbit coupling a gap in r²SCAN+rVV10 is usually too narrow, so it needn't be nearer the real one than the gap without.", "r²SCAN+rVV10 can choose the wrong magnetic order, or give one to a crystal that really has none."], "caution": "Some of these results are doubtful; see the notes after them.", "values": {"refractive_index_at_long_wavelengths": 1.92, "electronic_permittivity": 3.7, "refractive_index_at_589_nm": 2.01, "refractive_index_at_589_nm_by_polarisation": {"perpendicular to the ab plane": 1.86, "along b": 2.07, "along a": 2.09}, "birefringence_at_long_wavelengths": 0.179, "birefringence_at_589_nm": 0.234, "abbe_number": null, "onset_of_direct_absorption_at_1_per_μm_eV": 2.72, "onset_above_band_gap_eV": 0.08, "onset_of_direct_absorption_at_10_per_μm_eV": 3.13, "direct_absorption_at_589_nm_per_μm": 0, "efficiency_of_an_ideal_solar_cell_0.5_μm_thick_by_direct_absorption_percent": 8.2}, "structure": {"cell": {"a": 10.482, "b": 6.053, "c": 8.9, "beta": 127.01}, "sites": [["Cs", "4i", 0.2073, 0, 0.7499], ["Pu", "2a", 0, 0, 0], ["As", "4i", 0.4758, 0, 0.2761], ["O", "4i", 0.2659, 0, 0.1568], ["O", "8j", 0.0016, 0.2718, 0.8306]], "relaxed_in": "r²SCAN+rVV10", "starting_structure": "a calculated one from the Alexandria database"}, "ground_state": {"method": "r²SCAN+rVV10", "program": "dft", "energy_above_hull_meV_per_atom": 84, "magnetic_order": "antiferromagnetic", "kind_of_order_is_decided_in_this_method": false}, "notes_on_the_results": {"notes": ["Every transition is moved up by 1.42 eV, which makes the least direct gap 2.64 eV, as in HSE06. That is also its band gap, to within 0.02 eV.", "The transition across r²SCAN+rVV10's least direct gap is forbidden or nearly so: its Kane energy 2|p|²/m is under 0.01 eV. No transition at that point up to 3.0 eV higher has a mean Kane energy of 1 eV.", "Some polarisation reaches 1 per μm at 2.70 eV, and at 2.95 eV all of them do, a spread of 0.25 eV. The first polarisation lies at 6° from a and the last nearly perpendicular to the ab plane, 86° apart.", "Up to 10 eV, the mean ε₂, smoothed by 0.1 eV, has peaks of 1.4 at 3.6 eV, 1.3 at 4.3 eV and 3.0 at 6.6 eV.", "The mean index rises by 0.1090 from 656 to 486 nm, for an Abbe number of 9.3, which doesn't count, since the crystal absorbs at or near those wavelengths.", "Sunlight (AM1.5G) offers 4.7 mA/cm² above the band gap of 2.63 eV, of which a film 500 nm thick on a mirror, with no reflection at its front, absorbs 3.8. With only the radiative loss of a perfect absorber with that gap, a film's efficiency would be 8.2%. That is as uncertain as the absorption near the edge.", "The shift exceeds the gap that it corrects, so the strength of the absorption near the edge is uncertain. Where that absorption is strong, the index is uncertain too, even at long wavelengths. In a magnet one shift for all transitions is crude, and those within an ion's own shell, which colour many such crystals, are missing. Local fields would lower the index and the absorption most for light polarised perpendicular to its layers. In our tests on four layered semiconductors, that index less the one within the layers was 0.2 to 0.6 too high, so a large birefringence may be half the real one, and a small one many times too small or of the wrong sign. With Pu, spin–orbit coupling could lower the edge by anything from almost nothing to about 1.2 eV, and no value from this spectrum is corrected for that. If p, d or f levels of Pu form a band edge, spin–orbit coupling mixes them, which can brighten a weak or forbidden transition, though not one that parity forbids, and can shrink the spread between polarisations. r²SCAN+rVV10 misplaces the f levels of Pu, so the transitions from or to them are unreliable.", "The remaining notes are on the crystal's structure and ground state.", "The ground state's moments on plutonium are the spins alone, without the orbital moments that spin–orbit coupling brings. The real moments on plutonium, and their order, may be quite different, or they may vanish.", "The magnetic order is undecided, since the lowest states are too close to rank with confidence.", "The gap depends on the order: in r²SCAN+rVV10 and on the same k-points, another state, with a net moment of 4.0 μB per formula unit, has a gap that is 0.06 eV narrower."]}, "run_times": {"this_property": ["HSE06 single point with band energies (22 atoms, 24 k-points, bands at 2 k-points, spin-polarised): 25 min on 16 vCPUs (Intel Xeon).", "HSE06 single point with band energies (22 atoms, 24 k-points, bands at 2 k-points, spin-polarised): 15 min on 32 vCPUs (Intel Xeon).", "PBEsol+U single point, 2 runs (22 atoms, 9 k-points, spin-polarised): 23 to 41 s each on 4 vCPUs (Intel Xeon).", "PBEsol+U search for the lowest filling of the orbitals (22 atoms, 9 k-points, spin-polarised, light settings): 2.7 min on 4 vCPUs (Intel Xeon).", "r²SCAN+rVV10 single point with independent-particle optics, 2 runs (22 atoms, 108 k-points, spin-polarised): 78 s (1 k-point for the optics, 55 empty bands) and 31 min (110 empty bands, k·p interpolation between the k-points) on 16 vCPUs.", "Together these used 24 vCPU-hours."]}}